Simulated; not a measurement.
{"property": "structure and energy of a dislocation's core", "host": "Mo", "host_structure": "bcc", "dislocation": "1/2⟨111⟩ 71° mixed dislocation", "burgers_vector": "1/2⟨111⟩, 2.71 Å long", "line": "⟨111⟩", "glide_plane": "{110}", "series": "The 1/2⟨111⟩ 71° mixed dislocation by host and by form, and the dislocations of Mo.", "cell": "A periodic cell of 203 atoms, 2.7 Å long along the line, has two straight dislocations of opposite sign. Each lies 22 Å from the nearest other, and the cell was strained to cancel its mean normal stresses across the line, which leaves shear stresses of up to 0.5 GPa.", "method": "Plane-wave PAW DFT, at 0 K, with no vibrations or spin–orbit coupling. Every run has a cutoff of 330 eV (the middle of its fade, and below the program's default for many elements) and Gaussian smearing of 0.25 eV. PBEsol relaxed the structures, at its own lattice. The values in r²SCAN and RPBE are single points on those, scaled to each one's own volume. Each supercell's energy follows the DFT code's search for lower electronic states, magnetic ones included. Forces are under 0.005 eV/Å on a 1×1×6 k-mesh that is shifted by a quarter step. The final energies are on nine shifted meshes, of 1×1×14 in PBEsol, r²SCAN and RPBE. Their mean stands for one with 3×3 points across the line, and twice as many along it as each has.", "search": "Classical potentials, fitted to other crystals of this sort or to this one, relaxed 60 starts from elasticity, some after heating. DFT relaxed 2 of their lowest results. Only neutral cells of this period were tried.", "definition": "Energies are for each Å of one dislocation, as the mean of the two. The excess is over the same atoms in the perfect crystal, and depends on this cell. The core's energy is that less the array's anisotropic elastic energy, such that a lone dipole of width d along x has 2 E_core + 2 K ln(d/b). So it depends on the choice of b as the core's radius. The excess volume is the cell's over the crystal's for the same atoms, at the crystal's length along the line. It includes the change that would cancel the final meshes' mean normal stresses across the line, by linear elasticity.", "known_errors": "Three cores were compared with electron micrographs, within a check that failed on semiconductors. r²SCAN makes Al's Lomer core compact, as seen. In PBEsol, Ti's prismatic edge is 7% too narrow, and the partials of Al's 60° dislocation are 24% too far apart (18–36% by other fits, with 30% allowed). Energies, bond lengths and all other cores, including every bcc one, are unchecked. In 24 cores of bcc metals, a cell with about a third fewer atoms changed the core's energy by 0.02 eV/Å (4%) on average. Those tests of size had coarser k-meshes. The structure and its widths are from the relaxation's coarse mesh. In 58 tests of r²SCAN, PBEsol and RPBE on small cells, these settings gave forces within 0.5% of those at 600 eV with the default cores.", "excess_energy_eV_per_ang": {"PBEsol": 1.648, "r²SCAN": 1.678, "RPBE": 1.536}, "agreement": "They span 0.142 eV/Å, or 9% of their mean size.", "in_PBEsol": {"core_energy_eV_per_ang": 0.574, "elastic_energy_eV_per_ang": 1.073, "prefactor_K_eV_per_ang": 0.628, "excess_volume_ang3_per_ang": 2.5, "crystal": {"lattice_ang": {"a": 3.13}, "stiffness_GPa": {"C11": 494, "C12": 172, "C44": 106}}}, "structure_in_PBEsol": {"about": "z is along the line, and y normal to {110}. The atoms nearest to a core are given as element, x, y and z in Å from its middle, and Löwdin charge in e (less the cell's mean).", "cell_ang": [[37.2, 0.0, -0.45], [1.33, 31.02, 0.47], [0.0, 0.0, 2.71]], "one of the two cores": {"atoms_unlike_the_crystal's_by_common_neighbour_analysis_in_2.71_ang_of_line": {"other": 4}, "least_and_greatest_Voronoi_volume_percent_over_the_crystal's": [-4.9, 12.7], "x_ang_at_which_the_edge_component's_slip_reaches_10_25_50_75_and_90_percent": [-6.4, -2.8, -0.1, 2.5, 6.0], "atoms": ["Mo -1.02 -0.61 1.71 -0.05", "Mo 1.27 -0.58 2.56 -0.04", "Mo -1.37 1.79 0.21 0.01", "Mo 1.75 1.80 1.40 0.00", "Mo 0.14 -2.85 0.78 0.00", "Mo -3.36 -0.44 0.88 -0.01", "Mo -2.30 -2.79 2.65 0.00", "Mo 3.62 -0.39 0.66 -0.01", "Mo 2.57 -2.75 1.62 0.00", "Mo 0.18 3.86 2.15 -0.01", "Mo -4.15 1.89 1.92 0.00", "Mo -2.59 3.95 1.12 0.00", "Mo 4.50 1.92 2.36 0.00", "Mo 2.95 3.98 0.47 0.01"]}}, "run_times": ["PBEsol relaxations of a clean dipole's atoms and cell, in the DFT code, 2 runs (203 atoms): 75 to 82 s each on one H200.", "PBEsol single point of a clean dipole, with a search for lower electronic states, in the DFT code, 2 runs (203 atoms): 613 to 633 s each on 60 vCPUs (AMD EPYC).", "PBEsol single point of a clean dipole, with a search for lower electronic states, in the DFT code, 7 runs (203 atoms): 42 to 48 s each on one H100.", "r²SCAN single point of a clean dipole, with a search for lower electronic states, in the DFT code, 7 runs (203 atoms): 68 to 80 s each on one H100.", "r²SCAN single point of a clean dipole, with a search for lower electronic states, in the DFT code, 2 runs (203 atoms): 950 to 1,180 s each on 60 vCPUs (AMD EPYC).", "RPBE single point of a clean dipole, with a search for lower electronic states, in the DFT code, 4 runs (203 atoms): 665 to 829 s each on 60 vCPUs (AMD EPYC).", "RPBE single point of a clean dipole, with a search for lower electronic states, in the DFT code, 5 runs (203 atoms): 41 to 51 s each on one H100."]}